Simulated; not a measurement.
{"formula": "Zr3PdAu2Al3", "space_group": "P-62m", "property": "relaxed structure and formation energy", "method": {"name": "r²SCAN", "program": "our DFT code", "known_error": "On alloys and other crystals with few anions or none in our tests, it missed measured formation enthalpies by 0.05 eV per atom and volumes by 1.5% on average. Its competing phases and elements may have used one too. Put on one zero, their energies agreed within 0.13 meV per atom in nine of ten, but about one magnetic run in fifty ended in another state."}, "notes": ["A learned potential took the relaxation's first steps, and DFT finished it. No distortion of lower symmetry was looked for, except any that an order of spins or orbitals brings, so the crystal may be unstable against one.", "The values with spin–orbit coupling rest on a further run, with no atom moved. All the others leave it out. In our tests on six compounds, our DFT code and VASP differed by 0.01 eV per atom on average in the coupling's effect on the formation energy.", "The hull is built from a list of measured and predicted phases of these elements, in the same method. Most of those were relaxed by a learned potential and then loosely by DFT, which in a few left the potential's cell as it was.", "In our tests the cohesive energies of 22 transition metals missed by 0.4 eV per atom on average, and a compound carries its elements' errors in proportion.", "The states at the Fermi level are averaged over about 0.1 eV.", "The formation energy is relative to ω-Zr (lower in r²SCAN than its usual form), fcc Pd (ferromagnetic in r²SCAN, unlike the real metal; the moments lower that metal by about 10 meV per Pd atom), fcc Au and fcc Al.", "Our list of phases has no other structure of this formula, so none was compared."], "values": {"formation_energy_eV_per_atom": -0.78, "energy_above_hull_meV_per_atom": 0, "cohesive_energy_eV_per_atom": 5.09, "band_gap_eV": 0.0, "states_at_fermi_level_per_eV_per_atom": 0.31, "unenhanced_sommerfeld_coefficient_mJ_per_K2_per_mol_of_atoms": 0.74, "density_g_per_cm3": 8.66, "volume_Å3_per_atom": 18.22, "magnetic_order": "none", "formation_energy_with_spin_orbit_eV_per_atom": -0.811, "band_gap_with_spin_orbit_eV": 0.0, "states_at_fermi_level_with_spin_orbit_per_eV_per_atom": 0.33, "dimensions_of_bonding": 3, "is_polar": false, "nearest_neighbours_Å": {"Au–Al": 2.62, "Pd–Al": 2.64, "Zr–Pd": 2.81}, "neighbours": {"Zr": "1 Pd at 2.81 Å, 4 Au at 2.90 Å, 6 Al (2 at 3.11 and 4 at 3.20 Å) and 4 Zr at 3.53 Å", "Pd": "6 Al at 2.64 Å and 3 Zr at 2.81 Å", "Au": "3 Al at 2.62 Å and 6 Zr at 2.90 Å", "Al": "2 Au at 2.62 Å, 2 Pd at 2.64 Å, 2 Al at 2.85 Å and 6 Zr (2 at 3.11 and 4 at 3.20 Å)"}, "shortest_distances_of_other_pairs_Å": {"Au–Au": 3.91}, "lowest_mixture_of_other_formulas": [{"formula": "ZrAuAl", "space_group": "Pnma", "share_of_atoms": 0.5, "formation_energy_eV_per_atom": -0.689, "structure_is_from": "Alexandria"}, {"formula": "Zr2PdAl3", "space_group": "P6_3/mmc", "share_of_atoms": 0.333, "formation_energy_eV_per_atom": -0.757, "structure_is_by_analogy": true}, {"formula": "ZrPdAu", "space_group": "I4mm", "share_of_atoms": 0.167, "formation_energy_eV_per_atom": -0.796, "structure_is_from": "OQMD"}], "energy_above_that_mixture_meV_per_atom": -50}, "structure": {"cell": {"a": 6.773, "c": 4.128}, "sites": [["Zr", "3f", 0.4145, 0, 0], ["Pd", "1a", 0, 0, 0], ["Au", "2d", "1/3", "2/3", 0.5], ["Al", "3g", 0.7572, 0, 0.5]], "relaxed_in": "r²SCAN", "before_relaxation": {"source": "a calculated one from the Alexandria database", "space_group": "P-62m", "cell": {"a": 6.816, "c": 4.145}, "sites": [["Zr", "3f", 0.4135, 0, 0], ["Pd", "1a", 0, 0, 0], ["Au", "2d", "1/3", "2/3", 0.5], ["Al", "3g", 0.7567, 0, 0.5]]}}, "notes_on_the_results": {"notes": ["The relaxed crystal is itself among the listed phases, one from Alexandria.", "No lower state came from starting with parallel spins."]}, "run_times": {"relaxation_and_ground_state": ["The learned potential PET-MAD, first guess at the structure, which DFT may not use (9 atoms): 8 s on 4 vCPUs (AMD EPYC).", "Our DFT code, r²SCAN single point, 5 runs (9 atoms): from 14 s (243 k-points, light settings) to 34 s (768 k-points) on 4 vCPUs (AMD EPYC), summing to 1.9 min.", "Our DFT code, r²SCAN relaxation (9 atoms, 324 k-points, 5 steps): 26 s on 4 vCPUs (AMD EPYC).", "Our DFT code, r²SCAN single point with band energies (9 atoms, 360 k-points, bands at 134 k-points): 12 s on 16 vCPUs (AMD EPYC).", "Our DFT code, r²SCAN single point with density of states (9 atoms, 175 k-points, 1,400-point k-mesh for the density of states): 31 s on 4 vCPUs (AMD EPYC).", "Our DFT code, r²SCAN+SOC single point with density of states (9 atoms, 175 k-points, 1,400-point k-mesh for the density of states): 26 s on 16 vCPUs (AMD EPYC).", "Together these used 22 vCPU-minutes."]}}